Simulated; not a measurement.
{"formula": "GdCrI6", "space_group": "C2", "property": "Bader charges", "method": {"name": "r²SCAN+U+rVV10 (U = 1 eV on Cr), with Bader's analysis of the density", "program": "our DFT code", "known_error": "In our tests on over 100 crystals, our DFT code's and VASP's mean charges of an element differed by 0.01 e in the median, and by about 0.3 e at most, in perchlorates, where our DFT code's match a calculation with all the electrons."}, "notes": ["A Bader charge is not an oxidation state: in a salt it's usually smaller, and in an alloy it also counts how the atoms share the space.", "Our own script averages the atoms' charges, and gives any maximum of the density on a bond between two like atoms of a non-metal or metalloid to those atoms.", "The values leave out spin–orbit coupling.", "The remaining notes are on the crystal's structure and ground state.", "In our tests on five chlorides and bromides, the gap in r²SCAN with a U was up to 1.5 eV too narrow.", "With spin–orbit coupling a gap in r²SCAN+U+rVV10 is usually too narrow, so it needn't be nearer the real one than the gap without.", "r²SCAN+U+rVV10 can choose the wrong magnetic order, or give one to a crystal that really has none."], "caution": "The crystal's structure or ground state is in some doubt; see the notes after the results.", "values": {"mean_charges_e": {"Gd": 1.86, "Cr": 1.26, "I": -0.52}, "mean_basin_volumes_Å3": {"Gd": 18.1, "Cr": 11.9, "I": 46.8}}, "structure": {"cell": {"a": 7.275, "b": 12.592, "c": 7.213, "beta": 109.33}, "sites": [["Gd", "2a", 0, 0, 0], ["Cr", "2a", 0, 0.6674, 0], ["I", "4c", 0.2338, 0.8197, 0.2469], ["I", "4c", 0.2287, 0.6695, 0.7613], ["I", "4c", 0.2303, 0.5136, 0.2438]], "relaxed_in": "r²SCAN+U+rVV10 (U = 1 eV on Cr)", "starting_structure": "a calculated one from the Open Quantum Materials Database"}, "ground_state": {"method": "r²SCAN+U+rVV10", "program": "our DFT code", "energy_above_hull_meV_per_atom": 30, "magnetic_order": "ferromagnetic", "kind_of_order_is_decided_in_this_method": false}, "notes_on_the_results": {"notes": ["The remaining notes are on the crystal's structure and ground state.", "The magnetic order is undecided, since the lowest states are too close to rank with confidence.", "The gap depends on the order: in r²SCAN+U+rVV10 and on the same k-points, another state, with opposed spins and no net moment, has a gap that is 0.22 eV wider."]}, "run_times": {"this_property": ["Our DFT code, r²SCAN+U+rVV10 single point with Bader charges (8 atoms, 192 k-points, spin-polarised): 43 s on 16 vCPUs (AMD EPYC)."]}}